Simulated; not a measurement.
{"formula": "RhSCl", "space_group": "P3m1", "property": "Bader charges", "method": {"name": "r²SCAN+rVV10, with Bader's analysis of the density", "program": "our DFT code", "known_error": "In our tests on over 100 crystals, our DFT code's and VASP's mean charges of an element differed by 0.01 e in the median, and by about 0.3 e at most, in perchlorates, where our DFT code's match a calculation with all the electrons."}, "notes": ["A Bader charge is not an oxidation state: in a salt it's usually smaller, and in an alloy it also counts how the atoms share the space.", "Our own script averages the atoms' charges, and gives any maximum of the density on a bond between two like atoms of a non-metal or metalloid to those atoms.", "The remaining notes are on the crystal's structure and ground state.", "In our tests on compounds of Rh, Ir, Pd, Pt or Au with oxygen or a halogen, the gap in r²SCAN+rVV10 was typically 30 to 50% narrower than HSE06's, which may itself be too wide."], "caution": "The crystal's structure or ground state is in some doubt; see the notes after the results.", "structure": {"cell": {"a": 3.384, "c": 5.791}, "sites": [["Rh", "1a", 0, 0, 0], ["S", "1b", "1/3", "2/3", 0.2054], ["Cl", "1c", "2/3", "1/3", 0.729]], "relaxed_in": "r²SCAN+rVV10", "starting_structure": "a calculated one from the Alexandria database"}, "values": {"mean_charges_e": {"Rh": 0.68, "S": -0.22, "Cl": -0.47}, "mean_basin_volumes_Å3": {"Rh": 13.8, "S": 20.9, "Cl": 22.7}}, "ground_state": {"method": "r²SCAN+rVV10", "program": "our DFT code", "energy_above_hull_meV_per_atom": 11, "magnetic_order": "none"}, "notes_on_the_results": {"notes": ["The remaining notes are on the crystal's structure and ground state.", "The crystal lies 11 meV per atom above another structure of this formula, one from our own calculations in space group R-3m."]}, "run_times": {"this_property": ["Our DFT code, r²SCAN+rVV10 single point with Bader charges (3 atoms, 847 k-points): 8 s on 4 vCPUs (Intel Xeon)."]}}